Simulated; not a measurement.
{"formula": "Mo6Fe11C5", "space_group": "C2/m", "property": "electric field gradients and quadrupole couplings", "method": {"name": "r²SCAN", "program": "dft", "known_error": "In our tests on 74 crystals, none a known magnet or with a U, 83 quadrupole couplings lay typically 10% from the measured ones, but small ones can be far off, and in four salts with nearly degenerate d orbitals Fe's Mössbauer splittings were mostly 1.6 to 3 times too large."}, "notes": ["The gradients are for atoms at rest. Vzz is the tensor's principal value of largest size. A coupling is the size of eQVzz/h, for the isotope's tabulated quadrupole moment Q (Stone, IAEA, INDC(NDS)-0833, 2021). A site's number counts its element's sites in the structure's order.", "The gradients are those of the magnetic state, whose order, uneven filling of the orbitals or slight distortion can give a site a gradient or an asymmetry that the structure's symmetry forbids. Where it makes a site's atoms differ, the largest is given. An NQR line leaves out the hyperfine field of that order, which would split it.", "The remaining notes are on the crystal's structure and ground state.", "r²SCAN puts the magnetic metals Cr, Fe and Co too low in energy beside many of their compounds, so one that has been made can seem unstable, most of all where that element is among its competing phases.", "r²SCAN can give a metal moments that are too large, or that the real one lacks, and can choose the wrong order."], "caution": "Some of these results are doubtful; see the notes after them.", "values": {"sites": {"Mo1": {"Vzz_1e21_V_per_m2": -7.68, "asymmetry": 0.48, "Vzz_axis": "along b", "isotope": "95Mo", "quadrupole_coupling_size_MHz": 4.08, "highest_NQR_line_MHz": 1.18}, "Mo2": {"Vzz_1e21_V_per_m2": -4.62, "asymmetry": 0.81, "Vzz_axis": "at 16° to its shortest bond (to C)", "isotope": "95Mo", "quadrupole_coupling_size_MHz": 2.46, "highest_NQR_line_MHz": 0.671}, "Fe1": {"Vzz_1e21_V_per_m2": -2.09, "asymmetry": 0.26}, "Fe2": {"Vzz_1e21_V_per_m2": 2.11, "asymmetry": 0.55}, "Fe3": {"Vzz_1e21_V_per_m2": 3.07, "asymmetry": 0.53}, "Fe4": {"Vzz_1e21_V_per_m2": -4.14, "asymmetry": 0.84}, "Fe5": {"Vzz_1e21_V_per_m2": -2.2, "asymmetry": 0.88}, "C1": {"Vzz_1e21_V_per_m2": 0.9, "asymmetry": 0.4}, "C2": {"Vzz_1e21_V_per_m2": 1.22, "asymmetry": 0.93}}}, "structure": {"cell": {"a": 10.959, "b": 7.647, "c": 6.72, "beta": 119.11}, "sites": [["Mo", "4i", 0.1116, 0, 0.7142], ["Mo", "8j", 0.1179, 0.3017, 0.9605], ["Fe", "2a", 0, 0, 0], ["Fe", "4h", 0, 0.3338, 0.5], ["Fe", "4i", 0.2655, 0, 0.2183], ["Fe", "4i", 0.3592, 0, 0.6794], ["Fe", "8j", 0.14, 0.1691, 0.3701], ["C", "2b", 0, 0.5, 0], ["C", "8j", 0.2053, 0.2413, 0.7137]], "relaxed_in": "r²SCAN", "starting_structure": "a calculated one from the Materials Project"}, "ground_state": {"method": "r²SCAN", "program": "dft", "energy_above_hull_meV_per_atom": 139, "magnetic_order": "ferromagnetic"}, "notes_on_the_results": {"notes": ["By Löwdin's projections, Mo1's d orbitals hold 5.29 electrons, and dxy + dx²−y² − (dxz + dyz)/2 − dz² is +0.11, with z along the axis of Vzz; Mo2's d orbitals hold 5.29 electrons, and dxy + dx²−y² − (dxz + dyz)/2 − dz² is +0.08, with z along the axis of Vzz. These counts move charge from anions to cations, so they compare only between sites with like neighbours, and to about 0.03 electron. A positive imbalance makes Vzz more positive, but uneven p orbitals, which aren't counted, often outweigh it.", "At Fe1, Fe2, Fe3, Fe4, Fe5, C1 and C2, a coarser mesh of k-points may change the gradient by up to a quarter, or by 0.04 × 10²¹ V/m² where it is small.", "Where the asymmetry is near 1, Vzz's sign and axis say little."]}, "run_times": {"this_property": ["r²SCAN single point with electric field gradients, 2 runs (22 atoms, spin-polarised): 1.9 min (392 k-points) and 3.4 min (825 k-points) on 16 vCPUs (AMD EPYC).", "r²SCAN single point (22 atoms, 384 k-points, spin-polarised): 2.3 min on 16 vCPUs (AMD EPYC).", "Together these used 2.0 vCPU-hours."]}}